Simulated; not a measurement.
{"formula": "TcAuAl2", "space_group": "P4/mmm", "property": "relaxed structure and formation energy", "method": {"name": "r²SCAN", "program": "our DFT code", "known_error": "On alloys and other crystals with few anions or none in our tests, it missed measured formation enthalpies by 0.05 eV per atom and volumes by 1.5% on average. Its competing phases and elements may have used any of our builds. Put on one zero, their energies agreed within 0.13 meV per atom in nine of ten, but about one magnetic run in fifty ended in another state."}, "notes": ["A learned potential took the relaxation's first steps, and DFT finished it. No distortion of lower symmetry was looked for, except any that an order of spins or orbitals brings, so the crystal may be unstable against one.", "The values with spin–orbit coupling rest on a further run, with no atom moved. All the others leave it out. In our tests on six compounds, our DFT code and VASP differed by 0.01 eV per atom on average in the coupling's effect on the formation energy.", "The hull is built from a list of measured and predicted phases of these elements, in the same method. Most of those were relaxed by a learned potential and then loosely by DFT, which in a few left the potential's cell as it was.", "In our tests the cohesive energies of 22 transition metals missed by 0.4 eV per atom on average, and a compound carries its elements' errors in proportion.", "The density takes Tc's mass number as 98.", "The states at the Fermi level are averaged over about 0.1 eV.", "The formation energy is relative to hcp Tc, fcc Au and fcc Al.", "Our list of phases has no other structure of this formula, so none was compared.", "Technetium has no stable isotope, so this crystal is radioactive."], "structure": {"cell": {"a": 4.203, "c": 3.281}, "sites": [["Tc", "1a", 0, 0, 0], ["Au", "1c", 0.5, 0.5, 0], ["Al", "2e", 0, 0.5, 0.5]], "relaxed_in": "r²SCAN", "before_relaxation": {"source": "a calculated one from the Alexandria database", "space_group": "P4/mmm", "cell": {"a": 4.238, "c": 3.305}, "sites": [["Tc", "1a", 0, 0, 0], ["Au", "1c", 0.5, 0.5, 0], ["Al", "2e", 0, 0.5, 0.5]]}}, "values": {"formation_energy_eV_per_atom": -0.493, "energy_above_hull_meV_per_atom": 0, "cohesive_energy_eV_per_atom": 4.71, "band_gap_eV": 0.0, "states_at_fermi_level_per_eV_per_atom": 0.21, "unenhanced_sommerfeld_coefficient_mJ_per_K2_per_mol_of_atoms": 0.49, "density_g_per_cm3": 9.99, "volume_Å3_per_atom": 14.49, "magnetic_order": "none", "formation_energy_with_spin_orbit_eV_per_atom": -0.514, "band_gap_with_spin_orbit_eV": 0.0, "states_at_fermi_level_with_spin_orbit_per_eV_per_atom": 0.21, "dimensions_of_bonding": 3, "is_polar": false, "nearest_neighbours_Å": {"Au–Al": 2.67, "Tc–Al": 2.67}, "neighbours": {"Tc": "8 Al at 2.67 Å and 4 Au at 2.97 Å", "Au": "8 Al at 2.67 Å and 4 Tc at 2.97 Å", "Al": "4 Tc at 2.67 Å, 4 Au at 2.67 Å and 4 Al at 2.97 Å"}, "shortest_distances_of_other_pairs_Å": {"Tc–Tc": 3.28, "Au–Au": 3.28}, "lowest_mixture_of_other_formulas": [{"formula": "AuAl2", "space_group": "Fm-3m", "share_of_atoms": 0.487, "formation_energy_eV_per_atom": -0.483, "structure_is_from": "the Materials Project"}, {"formula": "Tc2Al", "space_group": "I4/mmm", "share_of_atoms": 0.375, "formation_energy_eV_per_atom": -0.46, "structure_is_from": "the Materials Project"}, {"formula": "Au7Al4", "space_group": "P2_1/m", "share_of_atoms": 0.138, "formation_energy_eV_per_atom": -0.349, "structure_is_from": "our own calculations"}], "energy_above_that_mixture_meV_per_atom": -38}, "notes_on_the_results": {"notes": ["The relaxed crystal is itself among the listed phases, one from Alexandria.", "No lower state came from starting with parallel spins."]}, "run_times": {"relaxation_and_ground_state": ["The learned potential PET-MAD, first guess at the structure, which DFT may not use (4 atoms): 18 s on 4 vCPUs (Intel Xeon).", "Our DFT code, r²SCAN single point, 4 runs (4 atoms): from 6 s (144 k-points, spin-polarised) to 9 s (504 k-points, spin-polarised, light settings) on 4 vCPUs (Intel Xeon), summing to 30 s.", "Our DFT code, r²SCAN relaxation (4 atoms, 686 k-points, 5 steps): 14 s on 4 vCPUs (Intel Xeon).", "Our DFT code, r²SCAN relaxation (4 atoms, 3,388 k-points, 5 steps): 23 s on 16 vCPUs (Intel Xeon).", "Our DFT code, r²SCAN single point with band energies (4 atoms, 768 k-points, bands at 333 k-points): 12 s on 4 vCPUs (Intel Xeon).", "Our DFT code, r²SCAN single point with density of states (4 atoms, 2,662 k-points): 23 s on 4 vCPUs (Intel Xeon).", "Our DFT code, r²SCAN+SOC single point with density of states (4 atoms, 2,662 k-points): 16 s on 16 vCPUs (Intel Xeon).", "Together these used 17 vCPU-minutes."]}}